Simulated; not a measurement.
{"formula": "MnSO4", "space_group": "Cmcm", "property": "relaxed structure and formation energy", "method": {"name": "r²SCAN+U (U = 1.7 eV on Mn)", "program": "dft", "known_error": "On oxides and halides with a U in our tests, it missed measured formation enthalpies by 0.03 eV per atom and volumes by 1% on average. Its competing phases and elements may have used any of our builds. Put on one zero, their energies agreed within 0.13 meV per atom in nine of ten, but about one magnetic run in fifty ended in another state."}, "notes": ["A learned potential took the relaxation's first steps, and DFT finished it. No distortion of lower symmetry was looked for, except any that an order of spins or orbitals brings, so the crystal may be unstable against one.", "The hull is built from a list of measured and predicted phases of these elements, in the same method. Most of those were relaxed by a learned potential and then loosely by DFT, which in a few left the potential's cell as it was.", "The energies of the metals with a U, and of O₂, F₂ and Cl₂, each have a shift that is fitted to measured formation enthalpies.", "A label such as O1 counts that element's sites, in the structure's order.", "The formation energy is relative to Mn's fitted energy, orthorhombic S₈ and O₂'s fitted energy.", "In our tests on oxides of divalent Mn or Ni, the gap in r²SCAN with a U was mostly too narrow, by up to 1.8 eV.", "r²SCAN+U can choose the wrong magnetic order, or give one to a crystal that really has none."], "caution": "Some of these results are doubtful; see the notes after them.", "structure": {"cell": {"a": 5.285, "b": 8.078, "c": 6.826}, "sites": [["Mn", "4a", 0, 0, 0], ["S", "4c", 0, 0.3536, 0.25], ["O", "8f", 0, 0.2544, 0.0709], ["O", "8g", 0.2302, 0.4622, 0.25]], "relaxed_in": "r²SCAN+U (U = 1.7 eV on Mn)", "before_relaxation": {"source": "a measured one from the Crystallography Open Database", "space_group": "Cmcm", "cell": {"a": 5.267, "b": 8.046, "c": 6.848}, "sites": [["Mn", "4a", 0, 0, 0], ["S", "4c", 0, 0.35, 0.25], ["O", "8f", 0, 0.25, 0.058], ["O", "8g", 0.25, 0.469, 0.25]]}}, "values": {"formation_energy_eV_per_atom": -1.848, "energy_above_hull_meV_per_atom": 0, "band_gap_eV": 4.85, "gap_is_direct": false, "least_direct_gap_eV": 5.03, "density_g_per_cm3": 3.44, "volume_Å3_per_atom": 12.14, "magnetic_order": "antiferromagnetic", "kind_of_order_is_decided_in_this_method": true, "net_moment_μB_per_formula_unit": 0.0, "dimensions_of_bonding": 3, "is_polar": false, "nearest_neighbours_Å": {"S–O": 1.46, "Mn–O": 2.11}, "neighbours": {"Mn": "6 O (2 at 2.11 and 4 at 2.24 Å) [MnO₆ octahedron, angles 79 to 101°]", "S": "4 O (2 at 1.46 and 2 at 1.50 Å)", "O1": "1 S at 1.46 Å and 1 Mn at 2.11 Å (S–O–Mn 136°)", "O2": "1 S at 1.50 Å and 2 Mn at 2.24 Å"}, "shortest_distances_of_other_pairs_Å": {"Mn–Mn": 3.41}, "lowest_mixture_of_other_formulas": [{"formula": "MnS2O7", "space_group": "C2", "share_of_atoms": 0.714, "formation_energy_eV_per_atom": -1.643, "structure_is_from": "our own calculations"}, {"formula": "Mn3O4", "space_group": "I4_1/amd", "share_of_atoms": 0.167, "formation_energy_eV_per_atom": -2.061}, {"formula": "MnSO3", "space_group": "R-3", "share_of_atoms": 0.119, "formation_energy_eV_per_atom": -1.684}], "energy_above_that_mixture_meV_per_atom": -130}, "measured": ["Measured at an unlisted temperature: a = 5.267 Å, b = 8.046 Å and c = 6.848 Å (Neues Jahrbuch für Mineralogie. Monatshefte, page 210, 1958; COD 1538523). The relaxed volume is 0.4% larger. In the measured cell, the relaxed fractional coordinates put every atom within 0.12 Å of its measured place. One S atom's 4 nearest O in the measured crystal lie at a mean of 1.58 Å, and in the relaxed one the same atoms lie at a mean of 1.48 Å. One Mn atom's 6 nearest O in the measured crystal lie at a mean of 2.13 Å, and in the relaxed one the same atoms lie at a mean of 2.20 Å. Either the calculation or the measurement may be at fault, since published coordinates are often much less sure than the cell.", "The measured enthalpy of formation is −1.841 eV per atom, at 298 K, taken here to be of the form with space group Cmcm (assessed by DeKock, Bureau of Mines Information Circular 8910, 1982).", "The measured magnetic order is antiferromagnetic, in a cycloidal spiral, at 4.2 K, by neutron diffraction, on a polycrystal (Will et al., Journal of Applied Physics, 1965).", "The measured ordered moment of its Mn atoms is 4.8 μB, at 4.2 K, by neutron diffraction, on a polycrystal (Will et al., Journal of Applied Physics, 1965).", "The measured Néel temperature is 11.5 K, by magnetic susceptibility, on a powder (Allain et al., Journal of Applied Physics, 1968).", "The measured heat capacity is 16.75 J/(K·mol of atoms), at 298.15 K (assessed by DeKock, Bureau of Mines Information Circular 8910, 1982).", "A measured enthalpy of formation is usually for about 298 K, and from the elements in their standard states. It includes zero-point motion and the heat that the compound and its elements take up from 0 K, which a calculated formation energy leaves out.", "A real order can be non-collinear, or repeat over a longer distance than any of the few arrangements that are calculated.", "An ordered moment that is measured by neutrons includes the orbital part, and in an antiferromagnet is lowered by zero-point fluctuations of the spins, while a calculated one is the spin within a sphere.", "Measured: density 3.47 g/cm³ (α, X-ray density, from lattice constants).", "Measured: density 3.46 g/cm³ (α, X-ray density, from lattice constants).", "Measured: formation enthalpy -1063 kJ/mol, or -1.8362 eV/atom (298 K).", "Measured: formation enthalpy -254.6 kcal/mol (298 K, evaluated from literature data).", "Measured: formation enthalpy -1065.2 kJ/mol (orthorhombic).", "Measured: volume 12.09 Å³/atom (diffraction)."], "notes_on_the_results": {"notes": ["Through its 6 O, Mn shares edges with 2 Mn, and corners with 6 S. Through its 4 O, S shares corners with 6 Mn.", "Another structure of this formula, one built by analogy with a form of FeSO₄, in space group Pnma, lies 3 meV per atom above the crystal, which counts as a tie, and its volume is about 2% larger.", "The relaxed crystal is itself among the listed phases, one from the Materials Project, and the Materials Project or the COD lists a sample in its space group.", "In rougher runs, whose k-points may differ, another magnetic order lies only 1.2 meV per Mn above the one that is given, and has a gap in r²SCAN+U that is about 0.6 eV narrower.", "Occupations of the d shells' natural orbitals, out of 1 for each spin, with U = 1.7 eV on Mn: Mn, majority 1.00 × 3, 0.99 × 2 and minority 0.08, 0.07, 0.02 × 2, 0.01.", "The band gap is indirect, from the zone-boundary point k = (0.5, 0.5, 0.5) to Γ. The least direct gap lies at the zone-boundary point k = (0, 1, 0.5). Here k is in the reciprocal axes of the conventional cell."]}, "run_times": {"relaxation_and_ground_state": ["r²SCAN+U single point, 13 runs (spin-polarised): from 8 s (12 atoms, 60 k-points) to 83 s (12 atoms, 288 k-points) on 4 vCPUs, summing to 3.8 min.", "r²SCAN+U single point, 3 runs (24 atoms, spin-polarised, light settings): from 8 s (64 k-points) to 10 s (54 k-points) on 16 vCPUs (AMD EPYC), summing to 27 s.", "r²SCAN+U relaxation (12 atoms, 60 k-points, spin-polarised, 6 steps): 21 s on 4 vCPUs (Intel Xeon 6975P-C).", "r²SCAN+U single point with band energies, 3 runs (12 atoms, 288 k-points, spin-polarised): from 20 s (bands at 15 k-points) to 54 s (bands at 65 k-points) on 4 vCPUs, summing to 2.1 min.", "Together these used 32 vCPU-minutes."]}}